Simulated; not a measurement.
{"formula": "NH4PH2Se2", "space_group": "Cmme", "property": "relaxed structure and formation energy", "method": {"name": "r²SCAN+rVV10", "program": "dft", "known_error": "On molecular and organic crystals with hydrogen in our tests, none with a Hubbard U, it put 14 formation energies 0.1 eV per atom below their measured enthalpies, and made volumes 5% too small, on average. Its competing phases and elements may have used any of our builds. Put on one zero, their energies agreed within 0.13 meV per atom in nine of ten, but about one magnetic run in fifty ended in another state."}, "notes": ["The hull is built from a list of measured and predicted phases of these elements, in the same method. Most of those were relaxed by a learned potential and then loosely by DFT, which in a few left the potential's cell as it was.", "The formation energy leaves out zero-point energy, which matters with so much hydrogen, and in our tests those of compounds rich in N–H bonds lay 0.06 to 0.19 eV per atom below their measured enthalpies.", "The cohesive energy is relative to free atoms, and not to free molecules.", "A label such as H1 counts that element's sites, in the structure's order.", "Our list of phases has no other structure of this formula, so none was compared.", "In a crystal of molecules, the gap in r²SCAN+rVV10 was typically 35 to 45% narrower than by G₀W₀ in our tests."], "values": {"formation_energy_eV_per_atom": -0.266, "energy_above_hull_meV_per_atom": 0, "cohesive_energy_eV_per_atom": 3.04, "band_gap_eV": 2.25, "gap_is_direct": false, "least_direct_gap_eV": 2.34, "density_g_per_cm3": 2.53, "volume_Å3_per_atom": 13.7, "magnetic_order": "none", "dimensions_of_bonding": 0, "is_polar": false, "nearest_neighbours_Å": {"N–H": 1.03, "H–P": 1.41, "P–Se": 2.16}, "neighbours": {"N": "4 H at 1.03 Å", "H1": "1 P at 1.41 Å", "H2": "1 N at 1.03 Å, facing 1 Se at 2.47 Å (N–H···Se 169°)", "P": "2 H at 1.41 Å (100° apart) and 2 Se at 2.16 Å (Se–P–Se 123°)", "Se": "1 P at 2.16 Å"}, "lowest_mixture_of_other_formulas": [{"formula": "(NH4)2Se5", "space_group": "P2_1/c", "share_of_atoms": 0.5, "formation_energy_eV_per_atom": -0.278, "structure_is_by_analogy": true}, {"formula": "PH3", "space_group": "Pnma", "share_of_atoms": 0.264, "formation_energy_eV_per_atom": -0.027, "structure_is_from": "our own calculations"}, {"formula": "(NH4)2Se2", "space_group": "Amm2", "share_of_atoms": 0.2, "formation_energy_eV_per_atom": -0.3, "structure_is_from": "Alexandria"}, {"formula": "P15H", "space_group": "P-1", "share_of_atoms": 0.036, "formation_energy_eV_per_atom": -0.005, "structure_is_by_analogy": true}], "energy_above_that_mixture_meV_per_atom": -60}, "structure": {"cell": {"a": 9.033, "b": 14.168, "c": 4.281}, "sites": [["N", "4a", 0.25, 0, 0], ["H", "8n", 0.1198, 0.25, 0.0608], ["H", "16o", 0.1845, 0.0421, 0.8606], ["P", "4g", 0, 0.25, 0.272], ["Se", "8m", 0, 0.1156, 0.5119]], "relaxed_in": "r²SCAN+rVV10", "before_relaxation": {"source": "a calculated one, made by putting other elements into a structure from the Materials Project or the Crystallography Open Database and relaxing it with the learned potential PET-OMat", "space_group": "Cmme", "cell": {"a": 9.738, "b": 14.22, "c": 4.324}, "sites": [["N", "4a", 0.25, 0, 0], ["H", "8n", 0.1118, 0.25, 0.0965], ["H", "16o", 0.188, 0.0421, 0.8612], ["P", "4g", 0, 0.25, 0.3065], ["Se", "8m", 0, 0.1151, 0.5477]]}}, "notes_on_the_results": {"notes": ["DFT reaches this structure both by itself and after a learned potential has taken the relaxation's first steps. No distortion of lower symmetry was looked for, except any that an order of spins or orbitals brings, so the crystal may be unstable against one.", "The strongest bonds, judged by their lengths, form separate NH₄ and PH₂Se₂ groups, and the shortest contact between those is H–H at 2.41 Å. That joins two of one kind of part, and not parts of different kinds. Between atoms other than H it is Se–Se at 3.28 Å.", "The formation energy is relative to N₂ molecules, H₂ molecules, black P (measured enthalpies usually start from red P or else from white P, which lies higher) and trigonal Se.", "The relaxed crystal is itself among the listed phases, one from our own calculations.", "No moments survive from a start with parallel spins.", "The band gap is indirect, from the zone-boundary point k = (0, 1, 0) to Γ. The least direct gap lies at Γ. Here k is in the reciprocal axes of the conventional cell."]}, "run_times": {"relaxation_and_ground_state": ["r²SCAN+rVV10 single point, 2 runs (20 atoms, 32 k-points, spin-polarised): 15 to 17 s each on 4 vCPUs (Intel Xeon).", "r²SCAN+rVV10 relaxation, 4 runs (20 atoms): from 7 s (24 k-points, 5 steps) to 11 s (144 k-points, 4 steps) on 16 vCPUs (Intel Xeon), summing to 35 s.", "r²SCAN+rVV10 single point with band energies, 2 runs (20 atoms, 32 k-points): 10 s (bands at 25 k-points) and 19 s (bands at 64 k-points) on 16 vCPUs (Intel Xeon).", "Together these used 19 vCPU-minutes."]}}